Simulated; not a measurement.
{"formula": "NiCo3O8", "space_group": "R-3m", "property": "altermagnetism and spin splitting", "method": {"name": "r²SCAN+U+rVV10 (U = 2.4 eV on Ni and 2.3 eV on Co)", "program": "dft", "known_error": "Its classing of a given order agreed with a second analysis for all 137 antiferromagnets in our tests, so it is as sure as the calculated order and structure."}, "notes": ["These values belong to the calculated collinear order, which may well not be the real one, and another order would have others.", "The remaining notes are on the crystal's structure and ground state.", "In our tests on oxides, the gap in r²SCAN with a U missed measured ones by 0.5 eV on average, and was about as often too wide as too narrow.", "r²SCAN+U+rVV10 can choose the wrong magnetic order, or give one to a crystal that really has none."], "caution": "The crystal's structure or ground state is in some doubt; see the notes after the results.", "structure": {"cell": {"a": 5.595, "c": 13.104}, "sites": [["Ni", "3a", 0, 0, 0], ["Co", "9e", 0.5, 0, 0], ["O", "6c", 0, 0, 0.2627], ["O", "18h", 0.1657, 0.8343, 0.0712]], "relaxed_in": "r²SCAN+U+rVV10 (U = 2.4 eV on Ni and 2.3 eV on Co)", "starting_structure": "a calculated one from the Materials Project"}, "values": {"is_altermagnet": false, "largest_spin_moment_within_a_sphere_μB": 1.04}, "ground_state": {"method": "r²SCAN+U+rVV10", "program": "dft", "energy_above_hull_meV_per_atom": 189, "magnetic_order": "antiferromagnetic"}, "notes_on_the_results": {"notes": ["In the calculated order, spins are opposed in 2/3 of the Co–Co pairs at 2.80 Å. The real crystal's pattern can be another.", "It isn't an altermagnet, since a translation takes one spin's atoms to the other's, which makes the two spins' bands the same at every k-point. None of the orders that were searched is one.", "The remaining notes are on the crystal's structure and ground state.", "In its magnetic order, a distortion strains the crystal by up to 0.4%, which is averaged out in the structure that is given."]}}